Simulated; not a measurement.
{"formula": "Sn2H3CPO3Cl2", "space_group": "P-1", "property": "Mössbauer parameters", "of": {"nucleus": "119Sn"}, "method": {"name": "r²SCAN+rVV10", "program": "dft", "known_error": "In our tests its isomer shifts missed 27 measured ones by 0.12 mm/s on average, and its splittings were typically a quarter off, and too large for tin(II)."}, "notes": ["The parameters are for atoms at rest. Velocities are for the γ ray of 23.87 keV. The splitting has the sign of eQVzz, for the excited level's tabulated quadrupole moment Q of −132 mb (Stone, IAEA, INDC(NDS)-0833, 2021). A site's number counts its element's sites in the structure's order.", "The isomer shift is against CaSnO₃ or SnO₂, from the density at the nucleus by a straight line that is fitted to the measured shifts of 27 sites. How well it ranks similar crystals hasn't been tested.", "Spin–orbit coupling is left out, which can move the gradients at and beside Sn. In our tests it moved some heavy elements' by next to nothing, and Bi's in Bi₂Se₃ by over half.", "The remaining notes are on the crystal's structure and ground state.", "The gap in r²SCAN+rVV10 is typically 20 to 30% too narrow, by our tests."], "values": {"sites": {"Sn1": {"isomer_shift_mm_per_s": 3.65, "quadrupole_splitting_mm_per_s": 1.8, "Vzz_1e21_V_per_m2": -20.7, "asymmetry": 0.56, "Vzz_axis": "at 48° to its shortest bond (to O)"}, "Sn2": {"isomer_shift_mm_per_s": 3.56, "quadrupole_splitting_mm_per_s": 1.71, "Vzz_1e21_V_per_m2": -19.9, "asymmetry": 0.45, "Vzz_axis": "at 50° to its shortest bond (to O)"}}, "mean_isomer_shift_mm_per_s": 3.61}, "structure": {"cell": {"a": 4.698, "b": 6.06, "c": 13.56, "alpha": 80.92, "beta": 88.99, "gamma": 89.78}, "sites": [["Sn", "2i", 0.1853, 0.4382, 0.3664], ["Sn", "2i", 0.2114, 0.7573, 0.0688], ["H", "2i", 0.0296, 0.9669, 0.7137], ["H", "2i", 0.3541, -0.0123, 0.6431], ["H", "2i", 0.3454, 0.8453, 0.7696], ["C", "2i", 0.2602, 0.9843, 0.7174], ["P", "2i", 0.3293, 0.2406, 0.7602], ["O", "2i", 0.2052, 0.2334, 0.866], ["O", "2i", 0.2201, 0.436, 0.685], ["O", "2i", 0.3428, 0.7265, 0.2318], ["Cl", "2i", 0.2094, 0.333, 0.1029], ["Cl", "2i", 0.2203, 0.749, 0.4703]], "relaxed_in": "r²SCAN+rVV10", "starting_structure": "a measured one from the Crystallography Open Database"}, "ground_state": {"method": "r²SCAN+rVV10", "program": "dft", "energy_above_hull_meV_per_atom": 0, "magnetic_order": "none"}, "notes_on_the_results": {"notes": ["By Löwdin's projections, Sn1's valence shell holds 1.84 s and 1.30 p electrons, of which the p orbital along the axis of Vzz holds 0.58 electrons, and the two across it 0.36 each on average; Sn2's valence shell holds 1.80 s and 1.33 p electrons, of which the p orbital along the axis of Vzz holds 0.59 electrons, and the two across it 0.37 each on average. These counts move charge from anions to cations, so they compare only between sites with like neighbours, and to about 0.03 electron. In our tests such counts followed large changes of a gradient, but not always those of about 10%. In a few test crystals an s electron was worth about +3.6 mm/s of shift, and a p electron −0.4."]}, "run_times": {"this_property": ["r²SCAN+rVV10 single point with electric field gradients (24 atoms, 96 k-points): 13 s on 16 vCPUs (AMD EPYC).", "r²SCAN+rVV10 single point (24 atoms, 96 k-points): 19 s on 16 vCPUs (AMD EPYC).", "Together these used 8.5 vCPU-minutes."]}}